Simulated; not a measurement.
{"formula": "RbTlGeS3", "space_group": "C2/m", "property": "effective masses", "method": {"name": "r²SCAN+rVV10 without spin–orbit coupling or phonons, as the bare bands' conductivity masses, averaged over each edge's carriers at 300 K", "program": "The DFT code and BoltzTraP2 26.3.1", "known_error": "In our tests against HSE06 with spin–orbit coupling, r²SCAN's mean masses were 8% off for the electrons of 12 semiconductors and 13% off for the holes of nine, which were mostly too light."}, "notes": ["A carrier's mass is the harmonic mean over directions.", "The distance to the next band is the least at one k-point, among the states within 0.1 eV of the edge.", "Spin–orbit coupling on its heavy atoms can change the masses markedly.", "Coordinates of k are in the reciprocal axes of the conventional cell.", "The remaining notes are on the crystal's structure and ground state.", "The gap in r²SCAN+rVV10 is typically 20 to 30% too narrow, by our tests."], "values": {"electron_mass_mₑ": 1.1, "electron_masses_by_direction_mₑ": {"along b": 0.79, "at 17° from a": 0.93, "at 17° from the normal to the ab plane": 2.4}, "electron_density_of_states_mass_mₑ": 1.7, "effective_density_of_conduction_states_at_300_K_per_cm3": 5.4e+19, "conduction_bottom_at": "near k = (0, 0, 0.33)", "distance_to_the_next_conduction_band_eV": 0.88, "hole_mass_mₑ": 1.2, "hole_masses_by_direction_mₑ": {"along b": 0.61, "at 2° from [10−1]": 1.8, "at 21° from the normal to the ab plane": 4.1}, "hole_density_of_states_mass_mₑ": 2.6, "effective_density_of_valence_states_at_300_K_per_cm3": 1.1e+20, "valence_top_at": "zone-boundary point k = (0.5, 0.5, 0)", "distance_to_the_next_valence_band_eV": 0.18}, "structure": {"cell": {"a": 12.911, "b": 6.745, "c": 9.462, "beta": 124.55}, "sites": [["Rb", "4i", 0.2035, 0, 0.8263], ["Tl", "4i", 0.4013, 0, 0.6125], ["Ge", "4i", 0.117, 0, 0.1887], ["S", "4g", 0, 0.248, 0], ["S", "4i", 0.1109, 0, 0.4126], ["S", "4i", 0.3055, 0, 0.2444]], "relaxed_in": "r²SCAN+rVV10", "starting_structure": "a calculated one from the Open Quantum Materials Database"}, "ground_state": {"method": "r²SCAN+rVV10", "program": "dft", "energy_above_hull_meV_per_atom": 0, "magnetic_order": "none"}, "notes_on_the_results": {"notes": ["The remaining notes are on the crystal's structure and ground state.", "The crystal's relaxation began in space group P-1 with 12 atoms in the primitive cell, and ended within 0.03 Å of the higher symmetry of space group C2/m."]}, "run_times": {"this_property": ["r²SCAN+rVV10 single point with band energies, 5 runs (12 atoms, 40 k-points): from 11 s (bands at 92 k-points) to 22 s (bands at 320 k-points) on 16 vCPUs (Intel Xeon), summing to 83 s.", "r²SCAN+rVV10 single point with band energies (12 atoms, 40 k-points, bands at 1 k-point): 11 s on 4 vCPUs (Intel Xeon).", "BoltzTraP2, band interpolation and Boltzmann transport (12 atoms, 3 bands, 615 irreducible k-points): 7 s on 4 vCPUs (Intel Xeon).", "Together these used 23 vCPU-minutes."]}}